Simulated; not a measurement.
{"formula": "Ba2NiIr3O12", "space_group": "C2/m", "property": "Bader charges", "method": {"name": "r²SCAN+U (U = 2.4 eV on Ni), with Bader's analysis of the density", "program": "our DFT code", "known_error": "In our tests on over 100 crystals, our DFT code's and VASP's mean charges of an element differed by 0.01 e in the median, and by about 0.3 e at most, in perchlorates, where our DFT code's match a calculation with all the electrons."}, "notes": ["Sites are numbered by element in the order of the structure's list, and are given only where an element's atoms differ by 0.05 e or more.", "A Bader charge is not an oxidation state: in a salt it's usually smaller, and in an alloy it also counts how the atoms share the space.", "Our own script averages the atoms' charges, and gives any maximum of the density on a bond between two like atoms of a non-metal or metalloid to those atoms.", "Electrons between the atoms, as in an electride, count as an atom's unless the density has a maximum there.", "The values leave out spin–orbit coupling.", "The remaining notes are on the crystal's structure and ground state.", "The magnetic orders were compared without spin–orbit coupling, which is strong on Ir, and can change which is lowest.", "r²SCAN+U can choose the wrong magnetic order, or give one to a crystal that really has none."], "caution": "The crystal's structure or ground state is in some doubt; see the notes after the results.", "values": {"mean_charges_e": {"Ba": 1.7, "Ni": 1.55, "Ir": 2.18, "O": -0.96}, "charges_of_unlike_sites_e": {"O1": -0.94, "O2": -0.98, "O3": -0.91, "O4": -1.0}, "mean_basin_volumes_Å3": {"Ba": 26.4, "Ni": 6.8, "Ir": 10.9, "O": 12.2}}, "structure": {"cell": {"a": 11.769, "b": 7.047, "c": 6.875, "beta": 123.25}, "sites": [["Ba", "4i", 0.3581, 0, 0.6222], ["Ni", "2a", 0, 0, 0], ["Ir", "2c", 0, 0, 0.5], ["Ir", "4e", 0.25, 0.25, 0], ["O", "4i", 0.0754, 0, 0.3165], ["O", "4i", 0.3335, 0, 0.0926], ["O", "8j", 0.1213, 0.1987, 0.0729], ["O", "8j", 0.1335, 0.1982, 0.6659]], "relaxed_in": "r²SCAN+U (U = 2.4 eV on Ni)", "starting_structure": "a calculated one from the Alexandria database"}, "ground_state": {"method": "r²SCAN+U", "program": "our DFT code", "energy_above_hull_meV_per_atom": 81, "magnetic_order": "ferrimagnetic"}, "notes_on_the_results": {"notes": ["The remaining notes are on the crystal's structure and ground state.", "The crystal's relaxation began in space group R-3m with 18 atoms in the primitive cell, and didn't keep that symmetry.", "The crystal comes out as a metal with its U, which suits insulators: a U favours moments, and an order of charges or orbitals that would open a gap can be missed."]}, "run_times": {"this_property": ["Our DFT code, r²SCAN+U single point with Bader charges (18 atoms, 7×7×7 k-mesh, spin-polarised): 2.4 min on 16 vCPUs (Intel Xeon)."]}}